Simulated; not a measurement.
{"formula": "Cu2GaAlTe4", "space_group": "I-4", "property": "infrared spectrum", "method": {"name": "r²SCAN+rVV10, from the harmonic vibrations at Γ and the Born charges, with the response to a field in r²SCAN", "program": "dft", "known_error": "In our tests of r²SCAN on 200 measured infrared and Raman lines of 41 crystals, half of the frequencies were within 1.6% and nine in ten within 7%, soft ones worst, but no intensity was compared with a measurement."}, "notes": ["By symmetry, the optical modes are 3A, seen in Raman spectra alone; and 6B + 6E, seen in both Raman and infrared spectra.", "The lines are at their harmonic, transverse frequencies. Stability away from Γ wasn't calculated. Only some are described one by one, mostly the strongest. Intensities are areas, averaged over directions and for a mole of the formula as it's written. A relative one has the largest as 100. Brackets give the direction of the field that is absorbed. Only the main shares of the kinetic energy are given. A line with no motion named may still stretch bonds.", "The values leave out spin–orbit coupling.", "The remaining notes are on the crystal's structure and ground state.", "r²SCAN+rVV10 puts Cu's and Ag's filled d levels too high, so such a compound's gap is typically 0.6 to 1.1 eV too narrow, and can close.", "With spin–orbit coupling a gap in r²SCAN+rVV10 is usually too narrow, so it needn't be nearer the real one than the gap without."], "values": {"infrared_active_lines": 12, "strongest_line_cm-1": 308, "its_intensity_km_per_mol": 481, "total_intensity_km_per_mol": 1194, "highest_polar_longitudinal_frequency_cm-1": 318, "lines": [{"frequency_cm-1": 59, "symmetry": "E (⊥ c)", "relative_intensity": 0, "raman_active": true, "kinetic_energy": "Te 58%, Cu 35%"}, {"frequency_cm-1": 151, "symmetry": "E (⊥ c)", "relative_intensity": 2, "raman_active": true, "kinetic_energy": "Cu 79%, Te 16%", "motion": "stretches Cu–Te"}, {"frequency_cm-1": 164, "symmetry": "B (∥ c)", "relative_intensity": 2, "raman_active": true, "kinetic_energy": "Cu 66%, Te 29%", "motion": "stretches Cu–Te"}, {"frequency_cm-1": 173, "symmetry": "E (⊥ c)", "relative_intensity": 8, "raman_active": true, "kinetic_energy": "Cu 56%, Te 44%", "motion": "stretches Cu–Te"}, {"frequency_cm-1": 177, "symmetry": "B (∥ c)", "relative_intensity": 8, "raman_active": true, "kinetic_energy": "Cu 55%, Te 45%", "motion": "stretches Cu–Te"}, {"frequency_cm-1": 203, "symmetry": "E (⊥ c)", "relative_intensity": 47, "raman_active": true, "kinetic_energy": "Ga 66%, Te 33%"}, {"frequency_cm-1": 204, "symmetry": "B (∥ c)", "relative_intensity": 30, "raman_active": true, "kinetic_energy": "Ga 62%, Te 38%"}, {"frequency_cm-1": 307, "symmetry": "B (∥ c)", "relative_intensity": 50, "raman_active": true, "kinetic_energy": "Al 87%", "motion": "stretches Al–Te"}, {"frequency_cm-1": 308, "symmetry": "E (⊥ c)", "relative_intensity": 100, "raman_active": true, "kinetic_energy": "Al 87%", "motion": "stretches Al–Te"}], "all_absorbing_lines_cm-1": [59, 77, 81, 86, 151, 164, 173, 177, 203, 204, 307, 308], "their_relative_intensities": [0, 1, 0, 0, 2, 2, 8, 8, 47, 30, 50, 100]}, "structure": {"cell": {"a": 6.009, "c": 11.951}, "sites": [["Cu", "2a", 0, 0, 0], ["Cu", "2c", 0, 0.5, 0.25], ["Ga", "2b", 0, 0, 0.5], ["Al", "2d", 0, 0.5, 0.75], ["Te", "8g", 0.2395, 0.2497, 0.1253]], "relaxed_in": "r²SCAN+rVV10", "starting_structure": "a calculated one from the Open Quantum Materials Database"}, "ground_state": {"method": "r²SCAN+rVV10", "program": "dft", "energy_above_hull_meV_per_atom": 1, "magnetic_order": "none"}, "notes_on_the_results": {"notes": ["The Born charges, as means over directions and each element's atoms, are 0.72 for Cu, 2.54 for Ga, 2.37 for Al and −1.59 for Te."]}, "run_times": {"this_property": ["r²SCAN+rVV10 finite-difference Γ-point phonons with their ground state (8 atoms, 5×5×5 k-mesh): 3.0 min on 16 vCPUs (AMD EPYC).", "r²SCAN DFPT permittivity and Born charges with their ground state (8 atoms, 5×5×5 k-mesh, 6×6×6 k-mesh for the field's response in a reduced basis): 3.0 min on 16 vCPUs (Intel Xeon).", "Together these used 96 vCPU-minutes."]}}